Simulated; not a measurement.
{"formula": "LaMg2Zn2In2", "space_group": "R-3m", "property": "orbital make-up of the electronic states", "method": {"name": "r²SCAN, with Löwdin's projections of the states", "program": "our DFT code", "known_error": "In our tests on 61 crystals, our DFT code and VASP agreed within 0.05 eV on a centre and 1 point on a share nine times in ten, but another choice of orbitals often changes a share by 10 to 60% of itself, and typically moves a centre by 0.1 eV, or by 0.3 for an early metal's d and 0.7 for a metal's p."}, "notes": ["Our DFT code projects the states on free atoms' orbitals, made orthogonal by Löwdin's method, and our own script averages over energy, so counts and shares are approximate.", "A shell's centre is the mean energy of the middle 80% of its filled states, over all its element's atoms, and its marks are the means around their 10% and 90% points. Its count includes its share of the bonds, so a formally empty shell has one too.", "In our tests against measurement (in arXiv:1505.05245 and arXiv:2007.11150), r²SCAN put the d states of Zn and Cd 1.6 to 3.2 eV too high.", "Energies are from the Fermi level, and states are counted down to −12 eV, or −17 for La 5d, Zn 3d, In 5s and In 5p. A shell may have gaps between its marks, so its centre is a mean and needn't be a level. Weight in a distant band can pull a mark far out, and the centre too.", "Densities of states are of both spins, and are converged to about 5%, except beside narrow peaks and in dips. Those at the Fermi level are averaged over about 0.1 eV, so beside a steep edge they take in its tail.", "The rest of the states lies in shells that aren't named, such as most elements' outer s, or in no orbital, as between the atoms. Most metals' empty p shells aren't projected on, so their neighbours' counts and shares take in part of that weight.", "The d shell of La is wide enough to take in part of the neighbours' states, so its weight in the filled states and at the Fermi level can be too high.", "The f shell of La is empty in the free atom, so its count is mixed in from other states, and its weight in the filled states and at the Fermi level depends much on the projection.", "These states are calculated without spin–orbit coupling, which would split In 5p."], "structure": {"cell": {"a": 4.64, "c": 26.354}, "sites": [["La", "3a", 0, 0, 0], ["Mg", "6c", 0, 0, 0.135], ["Zn", "6c", 0, 0, 0.4053], ["In", "6c", 0, 0, 0.2505]], "relaxed_in": "r²SCAN", "starting_structure": "a calculated one from the Alexandria database"}, "values": {"filled_shells": {"La 5d": {"electrons_per_atom": 2.6, "centre_eV": -1.92, "lower_mark_eV": -5.9, "upper_mark_eV": -0.3}, "La 4f": {"electrons_per_atom": 0.1, "centre_eV": -1.32, "lower_mark_eV": -4.4, "upper_mark_eV": -0.2}, "Zn 3d": {"electrons_per_atom": 10.0, "centre_eV": -7.52, "lower_mark_eV": -7.7, "upper_mark_eV": -7.3}, "In 5s": {"electrons_per_atom": 1.4, "centre_eV": -6.07, "lower_mark_eV": -8.0, "upper_mark_eV": -2.7}, "In 5p": {"electrons_per_atom": 3.4, "centre_eV": -2.23, "lower_mark_eV": -5.2, "upper_mark_eV": -0.6}}, "states_at_the_fermi_level_per_eV_per_atom": 0.24, "mean_states_per_eV_per_atom_in_ranges_from_the_fermi_level": {"−1.5 to 0 eV": 0.49, "−0.3 to 0 eV": 0.29, "0 to 0.3 eV": 0.23, "0 to 1.5 eV": 0.36}, "shares_at_the_fermi_level_percent": {"La 5d": 41, "In 5p": 29, "La 4f": 4, "In 5s": 1, "Zn 3d": 1, "the rest": 24}, "states_at_the_fermi_level_per_eV_per_atom_of_its_element": {"La 5d": 0.7, "La 4f": 0.065, "Zn 3d": 0.006, "In 5s": 0.007, "In 5p": 0.24}}, "ground_state": {"method": "r²SCAN", "program": "our DFT code", "energy_above_hull_meV_per_atom": 36, "magnetic_order": "none"}, "notes_on_the_results": {"notes": ["Within 1.5 eV of the Fermi level the density of states, per eV and atom and averaged over about 0.1 eV, is highest (0.69) at −1.00 eV. It stays above half of that from −1.88 to −0.28 eV, which reaches beyond those 1.5 eV. Within 1.5 eV of the Fermi level it is lowest (0.18) at +0.45 eV."]}, "run_times": {"this_property": ["Our DFT code, r²SCAN single point with density of states (7 atoms, 9×9×9 k-mesh, 17×17×17 k-mesh for the density of states): 22 s on 16 vCPUs (AMD EPYC)."]}}